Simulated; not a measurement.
{"fragment": "CH3", "formula": "CH3", "covered_by": "(CH3)3CN*, 4 in the cell, or 2.4 a nm²", "face": "tetragonal MoSi₂(112)", "about": "Part of a network of reactions for the thermal atomic layer deposition of MoSi2 on itself. The slab was cut from the crystal at rev-vdW-DF2's lattice (a = 3.215, c = 7.867 Å), and is 8.3 Å thick, with its lowest 57% of atoms held and Si outermost. In rev-vdW-DF2 it had the lowest surface energy of 19 endings of 9 low-index faces that aren't polar, each in its smallest cell, at chemical potentials midway between those of the film's equilibria with its two neighbouring solids. In rev-vdW-DF2's tests of this slab with Cl, CO and an adatom, a finer k-mesh than the energies' moved an energy of adsorption by up to 0.02 eV (1.8%), a wider cell (where the site was the same) by 0.03 eV (2.3%), and more held layers by 0.09 eV (7.4%), where the percentages are of those energies' mean size. Its outer atoms shift off their symmetric places, in patterns that lie within 0.02 eV a cell of one another. The film is taken to be this form of the crystal, though it may grow in another, or be amorphous.", "method": "Plane-wave PAW DFT in our DFT code. rev-vdW-DF2 made the structures and vibrations, from starts that learned potentials proposed, and r²SCAN+rVV10, optB88-vdW and RPBE are single points on those structures. optB88-vdW is close kin to rev-vdW-DF2, so their agreement shows little. RPBE has no dispersion, so it binds large fragments too weakly, to the slab and to each other. A star marks what is adsorbed. Energies are electronic, with no zero-point energy unless they say so. PET-MAD ran with D3 dispersion. The slab is Mo32Si80, with its lowest 64 atoms held, in a cell of 1.65 nm² by 25 Å, with a dipole correction. Its k-mesh is 2×2 shifted for structures and 2×2 shifted for energies, which are extrapolated from a Gaussian smearing of 0.2 eV. Each energy had a search for lower electronic states. rev-vdW-DF2's also tested for a magnet, and the other methods have spin only where it found one. In a bond or a structure the slab's atoms are marked (s) and the layer's (l), and z is from the slab's highest atom under the layer alone. Atoms count as bonded within 1.22 times the sum of their covalent radii plus 0.1 Å, and hollows of different stacking aren't told apart. Wavenumbers are with the slab held still, so by the reduced mass the stretch of a bond to one of its atoms is too low, by up to about half where that atom is much the lighter. The layer is held still too, so the stretch of a heavy atom's bond to one of its light atoms can be several times too low. The layer's copies are spectators, and whatever the equation names is added to them. Every structure has that same count, which stay whole on the slab but are arranged anew, and its energy is taken against the layer alone, as its own search arranged it, which needn't be the lowest way. What is added can squeeze the spectators into the rest of a small cell, which can cost more than on a wide face at this coverage. Only a metal atom that is added, bare or in a complex, may bond to spectators, and not if one of its ligands is their like. Any other bond to one counts as another species, and so as another step. Whether such a layer would form, or last at a process's temperature, isn't tested here.", "the_layer_alone_in_rev-vdW-DF2": {"copies_by_their_bonds": {"N to 1 Mo and 2 Si": 4}}, "known_errors": ["Against 9 binding energies of H, O and small molecules on Ru, Rh and Ir, derived from measurements, the mean absolute error was 0.33 eV (29% of the mean size) in rev-vdW-DF2, 0.49 (43%) in r²SCAN+rVV10, 0.33 (29%) in optB88-vdW and 0.29 (25%) in RPBE. In rev-vdW-DF2, all of them were too strong. RPBE's error is mostly that of NH₃ and two alkanes, which it binds too weakly or not at all. In rev-vdW-DF2, 7 differences between them of over 0.2 eV (0.61 on average) were 25% off, and 100% had the right sign. So rev-vdW-DF2 missed our pass mark (0.2 eV and 25%, with differences under 50% off and 85% right in sign). Trends between faces are barely tested. No measured case had a halogen, a precursor or a large ligand, or was on Mo or a compound.", "That check is of clean faces. Among spectators only two values were checked, water's binding among O on Ru and CO's barrier to burning among O on Rh (with 0.44 of a layer, against the measured 0.5), and the mean absolute error was 0.18 eV (20% of the mean size) in rev-vdW-DF2, 0.33 (37%) in r²SCAN+rVV10, 0.18 (21%) in optB88-vdW and 0.27 (30%) in RPBE. These are too few for a pass.", "A lower arrangement may exist. A fragment that is no step's reactant has seldom had such a start.", "Of 161 random states and tops on covered faces, a search twice as long from another seed found one lower by over 0.1 eV for 29 (18%), by 1.12 eV at most, and only a higher one for 25. It found one for 1 of the 2 that had none.", "In 14 random cases with no spin in the narrower cells, VASP's r²SCAN+rVV10 gave the saddles' heights over their two ends within 0.008 eV of this program's on average (1.0% of their mean size), and 0.04 eV at worst."], "search": "The learned potential PET-MAD relaxed 72 starts, and then 32 changes to the lowest. Some were set aside, as a spectator broke up (7 starts). Another learned potential relaxed the lowest again. DFT relaxed 3 of the proposed structures.", "reaction": "CH3(g) → CH3*", "its_energy_eV": {"covered": {"rev-vdW-DF2": -2.49, "r²SCAN+rVV10": -2.44, "optB88-vdW": -2.51, "RPBE": -1.83, "range": "0.68 eV, 29% of their mean size (0.07 eV without RPBE)", "signs": "agree"}, "clean": {"rev-vdW-DF2": -2.84, "r²SCAN+rVV10": -2.8, "optB88-vdW": -2.82, "RPBE": -2.48}}, "rise_from_the_clean_face_eV": {"rev-vdW-DF2": 0.34, "r²SCAN+rVV10": 0.36, "optB88-vdW": 0.31, "RPBE": 0.66, "range": "0.35 eV, 84% of their mean size (0.05 eV without RPBE)", "signs": "agree"}, "in_rev-vdW-DF2": {"bonded": "C to 1 Si", "bonded_on_the_clean_face": "C to 1 Si", "bonds_to_the_slab_Å": {"C1–Si(s)": [1.94]}, "own_bonds_Å": {"C1–H2": 1.1, "C1–H3": 1.1, "C1–H4": 1.1}, "bader_charge_e": -0.65, "bader_charges_e": {"C1": -0.65, "H2": 0.0, "H3": -0.0, "H4": 0.0}, "work_function_eV": {"the_layer_alone": 3.35, "with_it": 3.32}, "to_the_nearest_spectators_Å": ["H4–H(l) 1.95", "H3–H(l) 2.09", "H2–H(l) 2.23"], "structure_Å": "C1 0.00 0.00 2.08; H2 -0.65 0.87 2.27; H3 -0.26 -0.78 2.81; H4 1.03 0.33 2.27; Si(s) -0.14 -0.48 0.21; H(l) 2.91 0.01 1.88; H(l) -1.07 -2.59 2.13; H(l) -2.11 2.53 2.55"}, "notes": ["Some of the clean face's values are from a cell of another width."], "run_times": ["a search for a fragment's layers with the learned potential PET-MAD (224 atoms): 6,146 s on 16 vCPUs (AMD EPYC).", "anneals by molecular dynamics, and relaxations with a learned potential, and not DFT (168 atoms): 145 s on one shared H100.", "relaxations with a learned potential, and not DFT, 2 runs (168 to 172 atoms): 2 s each on one shared H100.", "rev-vdW-DF2 relaxation of a slab in our DFT code, 5 runs (168 to 172 atoms): 158 to 253 s each on 16 vCPUs (AMD EPYC, Intel Xeon).", "rev-vdW-DF2 single point on a slab in our DFT code, with a search for lower electronic states, 4 runs (168 to 172 atoms): 89 to 428 s each on 16 vCPUs (AMD EPYC, Intel Xeon).", "a search for a fragment's poses with the learned potential PET-MAD (116 atoms): 166 s on 16 vCPUs (Intel Xeon).", "a search for a fragment's poses among spectators with the learned potential PET-MAD (172 atoms): 765 s on 16 vCPUs (Intel Xeon).", "r²SCAN+rVV10 single point on a slab in our DFT code, with a search for lower electronic states, 2 runs (168 to 172 atoms): 99 to 217 s each on 16 vCPUs (AMD EPYC, Intel Xeon).", "optB88-vdW single point on a slab in our DFT code, with a search for lower electronic states, 2 runs (168 to 172 atoms): 39 to 41 s each on 16 vCPUs (AMD EPYC).", "RPBE single point on a slab in our DFT code, with a search for lower electronic states, 2 runs (168 to 172 atoms): 41 to 65 s each on 16 vCPUs (Intel Xeon).", "rev-vdW-DF2 force constants of an adsorbate by finite differences in our DFT code (172 atoms): 700 s on 16 vCPUs (AMD EPYC)."]}